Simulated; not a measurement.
{"formula": "MnPdSi", "space_group": "Pnma", "property": "magnetic ground state among collinear orders", "method": {"name": "r²SCAN", "program": "dft", "known_error": "On metals of V to Ni other than oxides and halides in our tests, it told rightly whether a magnet has a net moment or is an antiferromagnet in 82 of 96, made strong magnets' net moments 14% too large on average, and gave moments to 13 of 22 that have no magnetic order. Its competing phases and elements may have used any of our builds. Put on one zero, their energies agreed within 0.13 meV per atom in nine of ten, but about one magnetic run in fifty ended in another state."}, "notes": ["The moments are spins alone, and a site's is that within a sphere whose radius is about 0.4 of its atom's shortest bond.", "Moments that are too large can reverse the polarisation's sign, as they do in iron.", "In our tests r²SCAN made most magnetic metals' net moments too large, a few by over half. A weak moment can be several times too large, and even a large one may not be real.", "r²SCAN's large moments on Mn made several metals' volumes over 5% too large in our tests."], "caution": "Some of these results are doubtful; see the notes after them.", "structure": {"cell": {"a": 6.228, "b": 3.709, "c": 7.344}, "sites": [["Mn", "4c", 0.0311, 0.25, 0.169], ["Pd", "4c", 0.1493, 0.25, 0.5651], ["Si", "4c", 0.2542, 0.25, 0.8727]], "relaxed_in": "r²SCAN", "starting_structure": "a calculated one from the Alexandria database"}, "values": {"magnetic_order": "ferromagnetic", "kind_of_order_is_decided_in_this_method": true, "net_moment_μB_per_formula_unit": 3.26, "magnetisation_T": 0.9, "site_moments_μB": {"Mn": 3.54, "Si": -0.15}, "spin_polarisation_at_fermi_level_percent": -14, "list_of_orders": [{"order": "parallel spins", "energy_meV_per_magnetic_atom": 0}, {"order": "spins opposed in none of the Mn–Mn pairs at 3.13 Å, half at 3.32 Å and none at 5.21 Å", "energy_meV_per_magnetic_atom": 35}, {"order": "spins opposed in none of the Mn–Mn pairs at 3.13 Å, half at 3.32 Å and all at 5.21 Å", "energy_meV_per_magnetic_atom": 83}, {"order": "spins opposed in half of the Mn–Mn pairs at 3.13 Å, all at 3.32 Å and half at 5.21 Å", "energy_meV_per_magnetic_atom": 90}, {"order": "spins opposed in all of the Mn–Mn pairs at 3.13 Å, half at 3.32 Å and none at 5.21 Å", "energy_meV_per_magnetic_atom": 111}]}, "ground_state": {"method": "r²SCAN", "program": "dft", "energy_above_hull_meV_per_atom": 10}, "notes_on_the_results": {"notes": ["By their coarse meshes of k-points, the list's energies can be several meV off.", "The polarisation is averaged over about 0.1 eV, and is negative since it favours the minority spin.", "This is the lowest state found from 13 collinear starts. The list's distances and energies, per Mn, are from rougher runs with fewer k-points, on the structure relaxed from parallel spins. With the two compared states relaxed and with the full k-points, the best other state lies 30 meV per Mn higher. The list leaves out further states, from +92 up."]}}